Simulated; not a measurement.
{"formula": "Ca10V6O25", "space_group": "P-3", "property": "band gap under pressure", "method": {"name": "r²SCAN, from cells of slightly less and more volume with the shape and atoms relaxed, at 0 K", "program": "dft", "known_error": "In our tests of r²SCAN on nine mostly stiff crystals without moments, the gap's dE/d ln V was on average 1.0 eV from the measured one and its dE/dP 7 meV per GPa, though a soft crystal's error per GPa can be many times that."}, "notes": ["The remaining notes are on the crystal's structure and ground state.", "In our tests on thirteen oxides of pentavalent V, the gap in r²SCAN was from 13% narrower than the measured one to 30% wider, and more often wider."], "caution": "Some of these results are doubtful; see the notes after them.", "values": {"gap_slope_with_pressure_meV_per_GPa": null, "gap_slope_with_log_volume_eV": null, "least_direct_gap_slope_with_log_volume_eV": null, "hydrostatic_bulk_modulus_GPa": 40.8}, "structure": {"cell": {"a": 9.799, "c": 6.771}, "sites": [["Ca", "2d", "1/3", "2/3", 0.0164], ["Ca", "2d", "1/3", "2/3", 0.5208], ["Ca", "6g", 0.0122, 0.2411, 0.2288], ["V", "6g", 0.0273, 0.6255, 0.2596], ["O", "1a", 0, 0, 0], ["O", "6g", 0.0681, 0.7638, 0.4368], ["O", "6g", 0.1035, 0.7362, 0.052], ["O", "6g", 0.1297, 0.5256, 0.289], ["O", "6g", 0.1691, 0.4966, 0.7612]], "relaxed_in": "r²SCAN", "starting_structure": "a calculated one from the Materials Project"}, "ground_state": {"method": "r²SCAN", "program": "dft", "energy_above_hull_meV_per_atom": 24, "band_gap_eV": 2.83, "magnetic_order": "none"}, "notes_on_the_results": {"notes": ["With 2% less and more volume (steps of 0.02 in ln V), and the shape and atoms relaxed, the pressure changes by +0.82 and −0.81 GPa, which is a bulk modulus of 40.8 GPa. Each 1% of volume changes a by 0.67% and c by −0.35%.", "The r²SCAN gap changes by +54 meV when squeezed and by −73 meV when stretched. Those make no single slope. The squeezed side alone gives a dE/d ln V of −2.70 eV and the stretched side −3.63, and neither counts as a result.", "The least direct gap changes by +55 meV when squeezed and by −74 meV when stretched. Those make no single slope. The squeezed side alone gives a dE/d ln V of −2.77 eV and the stretched side −3.71, and neither counts as a result.", "A small strain leads to a lower energy, so the structure may be unstable, and these results are for it with its symmetry kept.", "The remaining notes are on the crystal's structure and ground state.", "The crystal lies 24 meV per atom above another structure of this formula, one from the Materials Project in space group P-6."]}, "run_times": {"this_property": ["r²SCAN relaxation in a fixed cell, 7 runs (41 atoms, 72 k-points): from 22 s (2 steps) to 50 s (6 steps) on 16 vCPUs (AMD EPYC), summing to 4.5 min.", "r²SCAN single point with band energies, 3 runs (41 atoms, 24 k-points, bands at 26 k-points): 16 to 17 s each on 16 vCPUs (AMD EPYC), summing to 49 s.", "Together these used 85 vCPU-minutes."]}}